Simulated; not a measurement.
{"formula": "Bi3GaS6", "space_group": "Cmc2_1", "property": "point defect", "of": {"defect": "Fe on Ga's site"}, "method": {"name": "r²SCAN+rVV10 supercell at one k-point, searched from several starting structures in PBEsol, corrected for its size, and set against HSE06's band edges", "program": "VASP 6.6.1, with our DFT code for the band edges and the permittivity, and pydefect 0.10.1 for the correction", "known_error": "Twenty-nine levels of Ti to Cu, nearly all in tetrahedral semiconductors, were 0.2 eV from measured ones on average, but both in gaps of over 3.5 eV were 0.8 too high; formation energies were 0.5 eV off for Schottky and Frenkel pairs, nearly all in halides, and a like calculation of neutral oxygen vacancies was 0.8 eV off."}, "notes": ["Charges from +3 to −3 were calculated, in a supercell of 60 atoms whose images lie 10.9 Å apart. There, at one mean-value k-point, away from Γ, VASP relaxed 38 defect structures with PBEsol, and then, with r²SCAN+rVV10, the best at each charge that the defect held. A relaxation stops, often at its first step in the second functional, once it is predicted to gain under 4 meV more in the first or 8 meV in the second, and that gain is counted. One that runs out of steps may have up to 50 meV left. The size correction (after Kumagai and Oba) uses a static permittivity of 40 to 90 by axis.", "Where Fe has a partly filled d or f shell, its levels are less sure, since r²SCAN misplaces such a shell.", "The remaining notes are on the crystal's structure and ground state.", "Without spin–orbit coupling, the gap in r²SCAN+rVV10 of a compound of Pb, Bi or Po can be far wider than the real one, as it is in PbTe and Bi₂Te₃.", "With spin–orbit coupling a gap in r²SCAN+rVV10 is usually too narrow, so it needn't be nearer the real one than the gap without."], "caution": "Some of these results are doubtful; see the notes after them.", "values": {"host_band_gap_eV": 2.14, "stable_charges": [3, 1, 0, -1], "further_charges_may_be_stable": true, "transition_levels": [{"charges": "+3/+1", "above_valence_band_eV": 0.42, "below_conduction_band_eV": 1.72}, {"charges": "+1/0", "above_valence_band_eV": 0.42, "below_conduction_band_eV": 1.72}, {"charges": "0/-1", "above_valence_band_eV": 1.6, "below_conduction_band_eV": 0.54}], "formation_energy_with_fermi_level_at_valence_band_top_eV": {"+3": -0.72, "+2": -0.29, "+1": 0.12, "0": 0.54, "-1": 2.14, "-2": 4.41}, "formation_energy_with_fermi_level_in_mid_gap_eV": 0.54, "growth_for_these_energies": {"favours_the_defect": "most", "chemical_potentials_from_elements_at_0_K_eV": {"Fe": -0.95, "Ga": -1.47}, "in_equilibrium_with": ["the phases into which the crystal would decompose, in its place", "solid Bi₂S₃ from the Materials Project", "solid Ga₂S₃ from the Materials Project", "solid FeS₂ from the Materials Project", "solid BiGa₂S₄ from the Materials Project"]}, "unpaired_electrons": {"+3": 2, "+1": 4, "0": 5, "-1": 4}, "capture_of_a_carrier": {"charge_before": -1, "captures": "hole", "zero_phonon_line_eV": 1.6, "relaxation_energy_eV": 0.26, "mean_phonon_energy_meV": 25, "huang_rhys_factor": 10.3, "classical_barrier_to_nonradiative_capture_eV": 1.73, "emission_peak_if_radiative_eV": 1.34, "emission_width_at_300_K_eV": 0.28}}, "structure": {"cell": {"a": 10.984, "b": 13.597, "c": 6.538}, "sites": [["Bi", "4a", 0, 0.1019, 0], ["Bi", "8b", 0.1861, 0.3959, 0.0706], ["Ga", "4a", 0, 0.3022, 0.6146], ["S", "4a", 0, 0.2798, 0.2744], ["S", "4a", 0, 0.4553, 0.7572], ["S", "8b", 0.1608, 0.028, 0.2877], ["S", "8b", 0.1639, 0.2353, 0.7826]], "relaxed_in": "r²SCAN+rVV10", "starting_structure": "a calculated one from the Alexandria database"}, "ground_state": {"method": "r²SCAN+rVV10", "program": "our DFT code", "energy_above_hull_meV_per_atom": 34, "magnetic_order": "none"}, "notes_on_the_results": {"notes": ["Aligned by the mean electrostatic potential, HSE06's valence-band top lies 0.29 eV below r²SCAN+rVV10's, and its conduction-band bottom 0.14 eV above r²SCAN+rVV10's, whose gap is 1.71 eV with the supercell's settings. These values leave out spin–orbit coupling, which narrows the ground state's gap by 0.51 eV. Unless it is said below, a deep level stays put while those edges move, so its depth changes by that edge's shift.", "The level (+3/+1) takes more than one electron at once, but there the charge +2 lies 0.01 eV higher, so near that a negative U isn't shown.", "At a charge of −1, with four unpaired electrons and 91% of the atoms' spin on one Fe, it has 4 S at 2.27 to 2.30 Å, where Ga had 4 S at 2.24 to 2.30 Å. At a charge of 0, with five unpaired electrons and 83% of the atoms' spin on one Fe, it has 4 S at 2.24 to 2.28 Å, where Ga had 4 S at 2.24 to 2.30 Å. At a charge of +1, with four unpaired electrons and 87% of the atoms' spin on one Fe, it has 4 S at 2.17 to 2.21 Å, where Ga had 4 S at 2.24 to 2.30 Å. At a charge of +3, with two unpaired electrons and 87% of the atoms' spin on one Fe, it has 4 S at 2.03 to 2.08 Å, where Ga had 4 S at 2.24 to 2.30 Å.", "These energies put the crystal 34 meV per atom above its competing phases of other formulas, so it is taken as level with them, which narrows the chemical potentials' range or fixes them.", "At a charge of −1 the defect can capture a hole from the valence-band top, which frees 1.60 eV. The atoms then move, by 3.2 amu^½ Å in mass-weighted distance, and give 0.26 eV to phonons, so the emission peaks at 1.34 eV. Of that relaxation, 0.12 eV is the correction for the cell's size, mostly for the ions' polarisation beyond it. The motion and its forces are only those within the cell. By the forces that set off that motion, the phonons' mean energy is 25 meV, and so the Huang–Rhys factor is 10. That makes the band 0.19 eV wide at half its height in the cold, and 0.28 eV at 300 K. The two states' parabolas cross 1.7 eV up, which is the classical barrier to capture without light. Any error in HSE06's gap passes into these energies. Stiff modes rule the phonons' mean energy, so the Huang–Rhys factor is a lower bound. This isn't the light of a transition within Fe's own d or f shells, which wasn't calculated. In our tests in GaN, this method's emission peaks were 0.15 to 0.9 eV too low.", "With the Fermi level less than 0.24 eV above the valence-band top its energy is below zero, so it would form until it had pushed the Fermi level back.", "At a charge of −2, where it isn't stable, the last carriers may be the band's own, which only so small a cell holds near the defect. Only the nearest neighbours are listed, so longer bonds may be left out."]}, "run_times": {"this_property": ["Our DFT code, r²SCAN single point, 2 runs (20 atoms): 16 s (24 k-points) and 53 s (90 k-points) on 4 vCPUs (AMD EPYC).", "Our DFT code, r²SCAN single point with band energies, 2 runs (20 atoms, 24 k-points): 20 s (bands at 36 k-points) and 21 s (bands at 50 k-points) on 16 vCPUs (AMD EPYC).", "Our DFT code, r²SCAN single point with band energies (20 atoms, 24 k-points, bands at 7 k-points): 23 s on 4 vCPUs (AMD EPYC).", "Our DFT code, HSE06 single point with band energies (20 atoms, 36 k-points, bands at 6 k-points): 2.6 min on 32 vCPUs (Intel Xeon).", "Our DFT code, r²SCAN single point with band energies (20 atoms, 54 k-points, bands at 4 k-points): 37 s on 4 vCPUs (Intel Xeon).", "Our DFT code, r²SCAN DFPT Γ-point phonons, permittivity and Born charges with their ground state (20 atoms, 36 k-points, further k-points of its own for the field's response): 2.5 min on 16 vCPUs (Intel Xeon).", "Our DFT code, r²SCAN DFPT Γ-point phonons with their ground state (20 atoms, 120 k-points): 8.0 min on 16 vCPUs (Intel Xeon).", "pydefect, finite-size charge corrections, 43 runs: 1 to 3 s each on 4 vCPUs, summing to 94 s.", "Its runs, timed or not, include those on the perfect crystal, and any on an element, but not those behind its hull of competing phases."]}}